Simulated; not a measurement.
{"formula": "Bi2ZnZrO6", "space_group": "R3", "property": "Seebeck coefficient against doping and temperature", "of": {"carriers": "electrons"}, "method": {"name": "Boltzmann equation at a constant relaxation time, on HSE06's bands with spin–orbit coupling, as our own script fitted them to its levels and r²SCAN's", "program": "The DFT code and BoltzTraP2 26.3.1", "known_error": "In our only tests with gaps over 1 eV in r²SCAN, on three oxides and TiCoSb, whose gaps reach 2.2 eV, it fell short of all 14 measured coefficients, typically by a third."}, "notes": ["BoltzTraP2 interpolated the bands from 429 k-points that symmetry leaves distinct, and misses further points near the edges by about 2 meV.", "Each mass is that of one parabolic band with as many electrons and the same conductivity or Seebeck coefficient.", "The values without an axis are for grains of all orientations side by side.", "While one sign of carrier conducts, the coefficient depends on how the relaxation time changes with energy, and not on its length. The second set of values has scattering in proportion to the density of states, which in doped crystals missed measurements by more, nearly always falling short, and sometimes had the wrong sign.", "The highest power factor is sought among the dopings of 10¹⁷ to 10²¹ per cm³ that give the coefficient the carriers' own sign, and leave the Fermi level within 0.5 eV of the gap.", "Doping only moves the Fermi level in the static crystal's bands, which is crude at 10²¹ per cm³. Phonon drag and polarons are left out, and whether the crystal can be so doped or so heated isn't calculated.", "The remaining notes are on the crystal's structure and ground state.", "With spin–orbit coupling a gap in r²SCAN is usually too narrow, so it needn't be nearer the real one than the gap without."], "values": {"net_doping_per_cm3": [1e+18, 1e+19, 1e+20, 1e+21], "seebeck_coefficient_microvolt_per_K": {"300 K": [-550, -353, -169, -48], "600 K": [-643, -445, -252, -89], "900 K": [-696, -498, -302, -123]}, "seebeck_coefficient_with_scattering_by_density_of_states_microvolt_per_K": {"300 K": [-495, -299, -121, -10], "600 K": [-584, -386, -194, -32], "900 K": [-634, -436, -240, -62]}, "seebeck_coefficient_by_axis_microvolt_per_K": {"a": {"300 K": [-550, -353, -169, -51], "600 K": [-646, -448, -255, -95], "900 K": [-702, -504, -308, -132]}, "c": {"300 K": [-550, -353, -170, -42], "600 K": [-638, -440, -247, -76], "900 K": [-685, -487, -291, -107]}}, "conductivity_over_relaxation_time_1e18_per_ohm_m_s": {"300 K": [0.034, 0.34, 3.3, 25], "600 K": [0.029, 0.29, 2.8, 22], "900 K": [0.024, 0.24, 2.4, 19]}, "conductivity_over_relaxation_time_by_axis_1e18_per_ohm_m_s": {"a": {"300 K": [0.033, 0.33, 3.1, 25], "600 K": [0.028, 0.28, 2.7, 22], "900 K": [0.024, 0.24, 2.3, 19]}, "c": {"300 K": [0.038, 0.38, 3.6, 27], "600 K": [0.032, 0.32, 3.1, 23], "900 K": [0.025, 0.25, 2.4, 18]}}, "fermi_level_above_the_conduction_band_bottom_eV": {"300 K": [-0.1, -0.04, 0.03, 0.19], "600 K": [-0.26, -0.14, -0.02, 0.17], "900 K": [-0.45, -0.27, -0.09, 0.14]}, "conductivity_mass_in_electron_masses": {"300 K": [0.82, 0.82, 0.86, 1.1], "600 K": [0.96, 0.96, 0.99, 1.3], "900 K": [1.2, 1.2, 1.2, 1.5]}, "seebeck_mass_in_electron_masses": {"300 K": [1.5, 1.6, 1.6, 1.6], "600 K": [1.6, 1.6, 1.6, 1.6], "900 K": [1.6, 1.6, 1.6, 1.6]}, "highest_power_factor_over_relaxation_time_1e10_W_per_m_K2_s": {"300 K": 9.6, "600 K": 23, "900 K": 32}, "doping_at_that_power_factor_per_cm3": {"300 K": 2e+20, "600 K": 4e+20, "900 K": 5e+20}, "seebeck_coefficient_at_that_power_factor_microvolt_per_K": {"300 K": -135, "600 K": -156, "900 K": -173}, "gap_of_these_bands_eV": 3.79}, "structure": {"cell": {"a": 5.761, "c": 14.417}, "sites": [["Bi", "3a", 0, 0, 0], ["Bi", "3a", 0, 0, 0.4999], ["Zn", "3a", 0, 0, 0.2215], ["Zr", "3a", 0, 0, 0.7154], ["O", "9b", 0.0991, 0.3549, 0.7763], ["O", "9b", 0.0974, 0.7345, 0.2766]], "relaxed_in": "r²SCAN", "starting_structure": "a calculated one from the Alexandria database"}, "ground_state": {"method": "r²SCAN", "program": "dft", "energy_above_hull_meV_per_atom": 74, "magnetic_order": "none"}, "notes_on_the_results": {"notes": ["The bands are r²SCAN's, corrected by a fit to HSE06's own levels at 72 k-points. Near the edges the fit misses a point that is left out of it by about 10 meV, on average.", "The bands have a gap of 3.79 eV, against a gap of 3.05 eV in r²SCAN with spin–orbit coupling.", "Within 0.3 eV of their bottom, the conduction bands have minima at a point near k = (0.54, −0.43, 1.04) (6 valleys, in one spin–orbit branch). Here k is in the reciprocal axes of the conventional cell. Valleys with a barrier of under 15 meV between them count as one. Where the coupling parts the spins, a valley that is named for a point may lie beside it.", "The remaining notes are on the crystal's structure and ground state.", "Without spin–orbit coupling, a wide gap in r²SCAN of an oxide of Bi is typically within about 10% of the measured edge of absorption."]}, "run_times": {"this_property": ["r²SCAN+SOC single point with band energies, 6 runs (10 atoms, 4×4×4 k-mesh): from 7 s (bands at 43 k-points) to 59 s (bands at 152 k-points) on 16 vCPUs, summing to 2.5 min.", "r²SCAN+SOC single point with band energies (10 atoms, 4×4×4 k-mesh, bands at 6 k-points): 19 s on 4 vCPUs (Intel Xeon).", "Gaussian-process model of a hybrid's correction to the bands, 4 runs: 2 s each on 4 vCPUs (AMD EPYC), summing to 8 s.", "HSE06+SOC single point with band energies, 3 runs (10 atoms, 3×3×3 k-mesh, light settings): from 2.3 min to 4.2 min (both of those: bands at 20 k-points) on 16 vCPUs (Intel Xeon), summing to 9.6 min.", "BoltzTraP2, band interpolation and Boltzmann transport (10 atoms, 12 bands, 429 irreducible k-points): 5 s on 4 vCPUs (AMD EPYC).", "BoltzTraP2, band interpolation and search for valleys (10 atoms, 12 bands, 429 irreducible k-points): 3 s on 4 vCPUs (AMD EPYC).", "Together these used 3.3 vCPU-hours."]}}